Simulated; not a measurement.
{"formula": "Ca2AgZn4Ge3", "space_group": "P-4m2", "property": "plasma frequency and Fermi velocity", "method": {"name": "r²SCAN", "program": "The DFT code and BoltzTraP2 26.3.1", "known_error": "In our tests on 28 metals, its plasma frequencies missed the measured ones by 13% in the median and were mostly too high, most of all in the magnets Fe and FeSn, at 1.7 and 2.6 times the measured."}, "notes": ["BoltzTraP2 interpolated the bands from 276 irreducible k-points. The sums over the Fermi surface are at 300 K, without spin–orbit coupling. The plasma frequency is Drude's, unscreened. All electrons are taken to have one mean free path λ, which isn't calculated. Correlations that make electrons heavier are left out."], "structure": {"cell": {"a": 4.182, "c": 10.87}, "sites": [["Ca", "2g", 0, 0.5, 0.2546], ["Ag", "1a", 0, 0, 0], ["Zn", "1c", 0.5, 0.5, 0.5], ["Zn", "1d", 0, 0, 0.5], ["Zn", "2g", 0, 0.5, 0.8607], ["Ge", "1b", 0.5, 0.5, 0], ["Ge", "2g", 0, 0.5, 0.6369]], "relaxed_in": "r²SCAN", "starting_structure": "a calculated one from the Alexandria database"}, "values": {"plasma_frequency_eV": 4.37, "rms_fermi_velocity_1e5_m_per_s": 7.66, "resistivity_times_mean_free_path_1e-16_ohm_m2": 21.1, "lowest_plasma_frequency_eV": 2.77, "highest_plasma_frequency_eV": 4.98, "resistivity_times_mean_free_path_along_best_axis_1e-16_ohm_m2": 16.5, "resistivity_times_mean_free_path_along_worst_axis_1e-16_ohm_m2": 47.2}, "ground_state": {"method": "r²SCAN", "program": "dft", "energy_above_hull_meV_per_atom": 24, "magnetic_order": "none"}, "notes_on_the_results": {"notes": ["The plasma frequency is 4.98 eV in the ab plane and 2.77 along c, with a root mean square of 4.37. On their own k-mesh, these sums have 0.24 states per eV and atom at the Fermi level.", "The resistivity times λ is 16.5 × 10⁻¹⁶ Ω m² in the ab plane and 47.2 along c, with a harmonic mean of 21.1."]}, "run_times": {"this_property": ["r²SCAN single point with band energies (10 atoms, 256 k-points, bands at 50 k-points): 29 s on 4 vCPUs (AMD EPYC).", "r²SCAN single point with band energies, 4 runs (10 atoms, 256 k-points): from 13 s (bands at 115 k-points) to 28 s (bands at 320 k-points) on 16 vCPUs (AMD EPYC), summing to 84 s.", "BoltzTraP2, band interpolation and Boltzmann transport, 3 runs (10 atoms, 4 bands): from 9 s (50 irreducible k-points) to 11 s (115 irreducible k-points) on 4 vCPUs, summing to 29 s.", "Together these used 26 vCPU-minutes."]}}